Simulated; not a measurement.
{"material": "amorphous Y₀.₆Mg₀.₄O₀.₇₉N₀.₃₄ on 4H-SiC", "family": "amorphous insulators on GaN and silicon carbide", "design": {"channel": "4H-SiC", "host": "Y", "guest": "Mg", "share": 0.4, "nitrogen": 0.3}, "what": "band alignment of amorphous Y₀.₆Mg₀.₄O₀.₇₉N₀.₃₄ on 4H-SiC(0001)", "method": "The line-up is the mean of 10 stacks in r²SCAN, and the insulator's edges are the median of 6 vibrating cells in dielectric-dependent PBE0. All were quenched with the learned potential PET-MAD. The channel's edges are HSE06's, with spin–orbit coupling. The code is our DFT code, but for the channel's lattice and spin–orbit shift and the permittivity, which are VASP's. The interfaces are abrupt, with no interlayer. A stack has a gap if r²SCAN gives it over 0.3 eV at its one k-point. The others are averaged in, and the barriers are unsound if they are the majority. The optical permittivity is from r²SCAN in VASP.", "check_against_measurements": {"summary": "Barriers for holes were compared with 18 photoemission values from three groups, mostly of simple oxides on GaN. A change of insulator within one group's values was 0.63 eV off, against 1.03 eV for predicting no change, but among the metal oxides alone it was hardly better than predicting no change. Barriers for electrons failed the same check (1.6 eV off, no better than no change), and oxynitrides, the interface's own dipole and the other properties are unchecked.", "properties": {"barrier for holes": {"bar": "missed, with an error in a change of 0.63 eV, where 0.5 was allowed and predicting no change gives 1.03", "least_change_taken_as_resolved": "0.65 eV"}}, "failed": {"barrier for electrons": "an error in a change of 1.63 eV, against a bar of 0.50 and 1.60 for predicting no change"}}, "known_limit": "Against 12 measured cases on GaN and SiC, ten of this method's conduction edges were within about 0.8 eV, as often high as low. MgO's was about 3 eV too low, and that of an oxide of Al and Ti 1.5 eV too high. So a change in the barrier for electrons between insulators was no better than predicting none.", "caveats": ["By our own rule, a cell is partly crystallised if its cations' strongest Bragg peak is over half a perfect crystal's. Glassy ones have 0.15 to 0.4 of it, and some lie between.", "The hybrid's gaps of these glasses can miss those of real films by about 2 eV either way. Silica's is 9.9 eV against a measured 8.9 (Afanas'ev and Stesmans, 2000), and MgO's barriers on GaN are 2.3 eV for holes and 0.1 for electrons, against a measured 1.2 and 2.8 (Supardan and colleagues, 2019)."], "percent_of_stacks_with_a_gap": 100.0, "channel_gap_ev": 3.137, "values": {"electron_barrier_ev": -0.396, "hole_barrier_ev": 0.844, "insulator_gap_ev": 3.585, "density_g_cm3": 4.323, "optical_permittivity": 4.322}, "standard_errors_of_sampling": {"electron_barrier_ev": 0.187, "hole_barrier_ev": 0.181, "insulator_gap_ev": 0.063, "density_g_cm3": 0.021, "optical_permittivity": 0.02}, "partly_crystallised_but_counted_with_the_rest": {"stacks": "0 of 10", "cells_of_the_glass": "0 of 6"}, "definitions": "The barrier for holes is the channel's valence edge less the insulator's, and that for electrons is the insulator's conduction edge less the channel's. By our own rule, the glass's valence edge passes over one filled level for every 20 anions, which in oxides usually puts it 0.2 to 0.7 eV under the highest, and with nitrogen can put it further. Its conduction edge passes over up to as many empty levels that are spread over fewer than ten atoms.", "run_times": ["r²SCAN and HSE06 on the channel's crystal in our DFT code (8 atoms): 8 s on 16 vCPUs (Intel Xeon).", "melt, quench and vibrations of the glass with PET-MAD, 6 runs (113 atoms): 2,577 to 2,895 s each on 4 vCPUs (AMD EPYC).", "r²SCAN relaxation of the glass in our DFT code, 6 runs (113 atoms): 179 to 1,314 s each on 16 vCPUs (AMD EPYC, Intel Xeon).", "levels of the glass in our DFT code, once with HSE06 and twice with dielectric-dependent PBE0, 6 runs (113 atoms): 265 to 490 s each on 16 vCPUs (AMD EPYC).", "melt and quench of the insulator on the channel with PET-MAD, 10 runs (285 atoms): 1,412 to 2,298 s each on 16 vCPUs (AMD EPYC).", "r²SCAN relaxation of the stack in our DFT code, 10 runs (381 atoms): 290 to 778 s each on 16 vCPUs (AMD EPYC, Intel Xeon)."]}